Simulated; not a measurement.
{"formula": "Nb6Co7", "space_group": "R-3m", "property": "lattice thermal conductivity", "of": {"temperature_K": 600}, "method": {"name": "the phonons' Boltzmann equation with three-phonon, four-phonon and isotope scattering but none by electrons or spins, and wave-like tunnelling between branches, on forces from r²SCAN", "program": "The DFT code, phono3py 4.13 and FourPhonon 1.3, with our own scripts for the force constants", "known_error": "In our test on six metals, against the lattice's part in published calculations that have the electrons' scattering, three came within 15% and three were about 2 to 4 times too high, and four carbides and nitrides that we checked for their high values were 4 to 9 times too high."}, "notes": ["The conductivity is a mean over directions, for the perfect lattice as it is at 0 K, whether or not that survives to this temperature.", "The force constants were fitted to the forces in 46 randomly displaced supercells, without the long-range forces of Born charges, which need a gap.", "The forces are those of the antiferromagnetic state that was calculated, at 0 K. Heat that the spins carry is left out, and so is their scattering of phonons. That scattering would lower the lattice's part, above all where the spins are disordered.", "In r²SCAN the crystal has no gap, or one of under 0.1 eV. Heat that electrons carry, which is most of a good metal's, is left out, and so is their scattering of phonons. In our test, InAs, InSb and black phosphorus, whose calculated gaps are under 0.1 eV, came within 13% of their measured conductivities. Cu, TiC and θ-TaN came within 15% of the lattice's part in published calculations that have that scattering, but W was 4 times as high. Al was about 2 to 3.5 times as high as published even without it. TiN, HfN, TaC and NbC, which were checked for their high values, were 4 to 9 times as high as published lattice parts.", "The strongest bonds set the cubic forces' share, which says little of a loosely held atom.", "The carriers' medians are weighted by the heat that each mode carries, and that of the free path needn't be the product of the other two. These medians follow whichever modes still carry the heat, so more scattering can raise them.", "Branches are counted from the lowest at each wavevector.", "The phonons' mesh has 729 wavevectors, and a listed mode's share of the heat is that of all its equivalent wavevectors together. The modes nearest Γ also stand for the longer waves that the mesh misses, so their shares, and those of the lowest frequencies, depend on the mesh.", "Tunnelling between branches is in the conductivity, and is left out of the shares of the heat and of the medians. Tunnelling isn't calculated again for any figure in grains, with one isotope or without four-phonon scattering.", "The grains' walls are taken to scatter every phonon.", "The heat capacity and the diffusivity too are the vibrations' alone.", "The supercells' electrons are smeared by 0.2 eV, which weakens any anomaly that comes from the Fermi surface.", "Wavevectors q are in the reciprocal axes of the conventional cell.", "The remaining notes are on the crystal's structure and ground state.", "r²SCAN puts the magnetic metals Cr, Fe and Co too low in energy beside many of their compounds, so one that has been made can seem unstable, most of all where that element is among its competing phases.", "r²SCAN can give a metal moments that are too large, or that the real one lacks, and can choose the wrong order."], "caution": "The crystal's structure or ground state is in some doubt; see the notes after the results.", "structure": {"cell": {"a": 4.857, "c": 26.464}, "sites": [["Nb", "6c", 0, 0, 0.1685], ["Nb", "6c", 0, 0, 0.3478], ["Nb", "6c", 0, 0, 0.451], ["Co", "3a", 0, 0, 0], ["Co", "18h", 0.1681, 0.8319, 0.925]], "relaxed_in": "r²SCAN", "starting_structure": "a calculated one from the Materials Project"}, "values": {"conductivity_W_per_m_K": 5.2, "conductivity_by_axis_W_per_m_K": {"a": 5.6, "b": 5.6, "c": 4.5}, "isotopically_pure_conductivity_W_per_m_K": 5.2, "conductivity_in_100_nm_grains_W_per_m_K": 4.1, "lattice_thermal_diffusivity_mm2_per_s": 1.8, "isochoric_heat_capacity_MJ_per_m3_K": 2.94, "heat_carriers": {"median_free_path_nm": 16, "median_speed_km_per_s": 2.5, "median_lifetime_ps": 5.5, "percent_of_heat_capacity_that_carries_half_the_heat": 1.7}, "frequency_below_which_heat_is_carried_cm-1": {"50%": 76, "90%": 191}, "percent_of_heat_by_frequency_cm-1": {"0 to 25": 7, "25 to 50": 18, "50 to 75": 25, "75 to 100": 13, "100 to 125": 7, "125 to 150": 7, "150 to 175": 7, "175 to 200": 9, "200 to 225": 4, "over 225": 3}, "percent_of_heat_by_branch": {"1": 18, "2": 17, "3": 19, "4": 5, "5": 8, "6": 1, "7 to 39": 31}, "modes_that_carry_the_most_heat": [{"branch": 3, "at": "q = (1/9, 0, 0)", "equivalent_wavevectors": 6, "frequency_cm-1": 51, "speed_km_per_s": 5.7, "lifetime_ps": 13, "percent_of_heat": 3.4}, {"branch": 3, "at": "q = (0, 1/9, 1/3)", "equivalent_wavevectors": 6, "frequency_cm-1": 55, "speed_km_per_s": 5.4, "lifetime_ps": 15, "percent_of_heat": 3.0}, {"branch": 3, "at": "q = (0, 0, 1/3)", "equivalent_wavevectors": 2, "frequency_cm-1": 23, "speed_km_per_s": 5.4, "lifetime_ps": 82, "percent_of_heat": 2.6}, {"branch": 3, "at": "q = (1/9, 0, 1/3)", "equivalent_wavevectors": 6, "frequency_cm-1": 56, "speed_km_per_s": 5.5, "lifetime_ps": 11, "percent_of_heat": 2.4}, {"branch": 1, "at": "q = (1/9, 0, 0)", "equivalent_wavevectors": 6, "frequency_cm-1": 24, "speed_km_per_s": 2.7, "lifetime_ps": 35, "percent_of_heat": 2.1}, {"branch": 3, "at": "q = (0, 1/9, 2/3)", "equivalent_wavevectors": 6, "frequency_cm-1": 66, "speed_km_per_s": 5.1, "lifetime_ps": 14, "percent_of_heat": 1.8}, {"branch": 2, "at": "q = (1/9, 0, 0)", "equivalent_wavevectors": 6, "frequency_cm-1": 26, "speed_km_per_s": 2.9, "lifetime_ps": 24, "percent_of_heat": 1.7}, {"branch": 1, "at": "q = (1/9, 0, 1/3)", "equivalent_wavevectors": 6, "frequency_cm-1": 27, "speed_km_per_s": 2.8, "lifetime_ps": 30, "percent_of_heat": 1.6}], "heat_capacity_weighted_anharmonic_linewidth_percent_of_frequency": 1.1, "cubic_forces_at_classical_thermal_displacements_percent_of_harmonic": 17, "four_phonon_percent_of_heat_carrying_phonons_scattering": 10, "tunnelling_percent_of_conductivity": 6}, "ground_state": {"method": "r²SCAN", "program": "dft", "energy_above_hull_meV_per_atom": 37, "magnetic_order": "antiferromagnetic", "kind_of_order_is_decided_in_this_method": false}, "notes_on_the_results": {"notes": ["The conductivity would be 12% higher without four-phonon scattering, and 1% lower in the relaxation-time approximation.", "Our own correction for the longest sound waves, which phono3py's mesh samples poorly, gives 8% of the conductivity.", "A separate calculation of its harmonic spectrum, by frozen waves, found no imaginary mode at its own wavevectors.", "The remaining notes are on the crystal's structure and ground state.", "The magnetic order is undecided, since the lowest states are too close to rank with confidence."]}, "run_times": {"this_property": ["Drawing of randomly displaced supercells: 2 s on 4 vCPUs (AMD EPYC).", "r²SCAN single point, 40 runs (spin-polarised): from 3.4 min (78 atoms, 18 k-points) to 14 min (104 atoms, 18 k-points) on 16 vCPUs, summing to 4.8 h.", "r²SCAN single point, 10 runs (130 atoms, spin-polarised): from 5.0 min (20 k-points) to 8.1 min (24 k-points) on 32 vCPUs (AMD EPYC), summing to 63 min.", "phono3py and FourPhonon, phonon Boltzmann transport with three-phonon scattering and randomly sampled four-phonon processes, after a fit of force constants to given forces (13 atoms, 729 three-phonon q-points): 4.2 min on 16 vCPUs (AMD EPYC).", "Together these used 111 vCPU-hours."]}}